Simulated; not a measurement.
{"formula": "Be2Te7Cl6", "space_group": "Pnnm", "property": "band gap", "method": {"name": "HSE06, without phonons or spin–orbit coupling, but for the values that name the coupling", "program": "dft", "known_error": "In our tests on 150 semiconductors to which it gave 1 to 4 eV, HSE06 missed the measured gap by 0.3 eV on average, and was up to about 1 eV too narrow in ionic ones."}, "notes": ["HSE06's band edges were sought on its k-mesh, at points where the ground state's bands lie at or near their edges, and where its own levels pointed to a narrower gap. So a place that symmetry doesn't fix is usually taken from those bands, and is only rough.", "The change that spin–orbit coupling makes to the gap is from HSE06 made self-consistent with it.", "HSE06's band edges weren't searched for again with the coupling, so its gap with that may really be narrower.", "In our tests on 16 gaps under 4 eV, HSE06 with the coupling was 0.2 eV narrower than measured on average, and it can be 1 eV narrower in an ionic crystal.", "Coordinates of k are in the reciprocal axes of the conventional cell."], "caution": "The crystal's structure or ground state is in some doubt; see the notes after the results.", "values": {"band_gap_eV": 1.8, "gap_type": "indirect", "valence_top_at": "near k = (0.46, 0, 0)", "conduction_bottom_at": "Γ", "least_direct_gap_eV": 2.14, "least_direct_gap_at": "near k = (0.43, 0, 0)", "band_gap_with_spin_orbit_eV": 1.59, "least_direct_gap_with_spin_orbit_eV": 1.97}, "structure": {"cell": {"a": 5.427, "b": 9.772, "c": 16.58}, "sites": [["Be", "4e", 0, 0, 0.0803], ["Te", "2c", 0, 0.5, 0], ["Te", "4f", 0, 0.5, 0.2408], ["Te", "8h", 0.1689, 0.1105, 0.3699], ["Cl", "4g", 0.2437, 0.9136, 0], ["Cl", "8h", 0.143, 0.1508, 0.1453]], "relaxed_in": "r²SCAN+rVV10", "starting_structure": "a measured one from the Crystallography Open Database"}, "ground_state": {"method": "r²SCAN+rVV10", "program": "dft", "energy_above_hull_meV_per_atom": 0, "band_gap_eV": 1.35, "band_gap_with_spin_orbit_eV": 1.19, "magnetic_order": "none"}, "notes_on_the_results": {"notes": ["The remaining notes are on the crystal's structure and ground state.", "The ground state's band edges weren't searched for again with spin–orbit coupling, so its gap with that may be too wide."]}, "run_times": {"this_property": ["HSE06 single point with band energies, 2 runs (30 atoms): 22 s (6 k-points, bands at 3 k-points) and 28 s (8 k-points, bands at 6 k-points) on 32 vCPUs (AMD EPYC).", "HSE06+SOC single point with band energies (30 atoms, 6 k-points, bands at 3 k-points): 2.5 min on 32 vCPUs (AMD EPYC).", "Together these used 1.8 vCPU-hours."]}}